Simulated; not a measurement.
{"formula": "CsCdInTe3", "space_group": "C2/c", "property": "relaxed structure and ground state", "method": {"name": "PBE", "program": "VASP 6.6.1", "in_general": "The crystal is relaxed with density functional theory in VASP, a plane-wave PAW code, using PBE, a GGA functional, with spin. DFT starts from a learned potential's guess (PET-MAD or PET-OMat) where that lies near the starting structure, and from the starting structure too where the guess goes far. A few collinear magnetic orders are tried wherever a moment survives, and the relaxation keeps the starting symmetry unless such an order lowers it. All this is at 0 K, for perfectly ordered crystals, without zero-point energy, spin–orbit coupling, a Hubbard U or long-range dispersion forces. VASP gives the energies, forces and stresses, and our own optimiser moves the atoms and the cell, with the stress corrected for the finite cutoff.", "caveats": ["Spin–orbit coupling, which is left out, may narrow this gap. In our tests on 257 tellurides, pooled over methods from PBE and r²SCAN to hybrids and G₀W₀, it took 0.2 eV off the gap in the median, and up to 0.6."]}, "values": {"volume_Å3_per_atom": 42.52, "density_g_per_cm3": 4.84, "formation_energy_eV_per_atom": -0.661, "band_gap_eV": 1.19, "least_direct_gap_eV": 1.19, "magnetic_order": "none"}, "structure": {"cell": {"a": 12.85, "b": 12.85, "c": 24.929, "beta": 97.41}, "sites": [["Cs", "8f", 0.0813, 0.3119, 0.077], ["Cs", "8f", 0.1677, 0.063, 0.4229], ["Cd", "4e", 0, 0.44, 0.25], ["Cd", "4e", 0, 0.935, 0.25], ["Cd", "8f", 0.2475, 0.3125, 0.7499], ["In", "8f", 0.0322, 0.3124, 0.878], ["In", "8f", 0.2181, 0.0623, 0.6225], ["Te", "8f", 0.0753, 0.187, 0.5524], ["Te", "8f", 0.0984, 0.0718, 0.1802], ["Te", "8f", 0.1168, 0.447, 0.6795], ["Te", "8f", 0.1333, 0.3034, 0.32], ["Te", "8f", 0.1522, 0.178, 0.8203], ["Te", "8f", 0.1748, 0.4372, 0.9477]], "relaxed_in": "PBE", "starting_structure": "a measured one from the Crystallography Open Database", "before_relaxation": {"space_group": "C2/c", "cell": {"a": 12.523, "b": 12.517, "c": 24.441, "beta": 97.38}, "sites": [["Cs", "8f", 0.0813, 0.3122, 0.0762], ["Cs", "8f", 0.1681, 0.0627, 0.4238], ["Cd", "4e", 0, 0.4395, 0.25], ["Cd", "4e", 0, 0.9357, 0.25], ["Cd", "8f", 0.2478, 0.3127, 0.75], ["In", "8f", 0.0321, 0.3124, 0.8782], ["In", "8f", 0.218, 0.0625, 0.6221], ["Te", "8f", 0.0756, 0.1875, 0.552], ["Te", "8f", 0.0979, 0.0718, 0.1795], ["Te", "8f", 0.1172, 0.4477, 0.6793], ["Te", "8f", 0.1331, 0.3033, 0.3205], ["Te", "8f", 0.1525, 0.1774, 0.8206], ["Te", "8f", 0.1746, 0.4374, 0.9479]]}}, "measured": ["Measured at an unlisted temperature: a = 12.523 Å, b = 12.517 Å, c = 24.441 Å and β = 97.38° (Li et al., Chemistry of Materials, 2013; COD 4001777). The relaxed volume is 7.4% larger. In the measured cell, the relaxed fractional coordinates put every atom within 0.03 Å of its measured place."], "notes_on_the_results": {"notes": ["Relaxed CsCdInTe₃: space group C2/c, 48 atoms in the primitive cell, 42.52 Å³ per atom, 4.84 g/cm³", "Neighbours: Cs1 and Cs2 have 8 Te (6 at 3.92 to 4.01 and 2 at 4.58 to 4.59 Å) and 2 Cs at 4.52 to 4.56 Å. Cd1, Cd2 and Cd3 have 4 Te at 2.85 to 2.88 Å [CdTe₄ tetrahedron, angles 105 to 119°]. In1 and In2 have 4 Te at 2.82 to 2.86 Å [InTe₄ tetrahedron, angles 105 to 120°]. Te1 and Te6 have 2 In at 2.85 to 2.86 Å (105 to 106° apart) and 4 Cs (2 at 3.92 to 3.93 and 2 at 4.58 to 4.59 Å). Te2, Te3, Te4 and Te5 have 1 In at 2.82 to 2.83 Å, 2 Cd at 2.85 to 2.88 Å and 2 Cs at 4.00 to 4.01 Å.", "Formation energy: −0.661 eV per atom, from bcc Cs (space group Im-3m), hcp Cd (space group P6_3/mmc), tetragonal In (space group I4/mmm) and trigonal Te (space group P3_121).", "Magnetism: no moments survive from a start with parallel spins.", "Band gap (PBE): 1.19 eV, direct, at Γ. Spin–orbit coupling, which is left out, may narrow this gap. In our tests on 257 tellurides, pooled over methods from PBE and r²SCAN to hybrids and G₀W₀, it took 0.2 eV off the gap in the median, and up to 0.6."]}, "run_times": {"this_calculation": ["The learned potential PET-MAD, first guess at the structure, which DFT may not use (48 atoms): 14 s on 4 vCPUs (AMD EPYC).", "VASP, PBE single point (48 atoms, 4 k-points, spin-polarised, light settings): 14 min on 32 vCPUs (AMD EPYC).", "The learned potential PET-OMat, finite-difference Hessian to precondition DFT's relaxation, 2 runs (48 atoms): 16 to 21 s each on 4 vCPUs (AMD EPYC).", "VASP, PBE relaxation, 2 runs (48 atoms): 22 min (4 k-points, 4 steps) and 72 min (15 k-points, 3 steps) on 32 vCPUs (AMD EPYC).", "VASP, PBE single point with band energies (48 atoms, 9 k-points, bands at 38 k-points): 2.0 h on 32 vCPUs (AMD EPYC).", "Together these used 120 vCPU-hours."]}}